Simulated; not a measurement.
{"property": "formation energy and charge levels of a defect in a 2D semiconductor or insulator", "host": "monolayer GaS (GaSe type)", "formula": "GaS", "defect": "a vacancy on a site of Ga", "symbol": "v_Ga", "series": ["Atoms on a site of Ga, in monolayer GaS, with what is put in changing", "Monolayers with a vacancy on the site of a cation, with the host changing"], "method": "Plane-wave PAW DFT in our DFT code, on a free-standing monolayer that repeats only in its plane, with no symmetry and no vibrations. r²SCAN+rVV10 made 94 rough relaxations in a cell of 48 sites at one k-point, from different sites, remade bonds, random moves and net spins, and from the lowest neutral shapes among 120 relaxations in the learned potential PET-MAD and in another. r²SCAN+rVV10 relaxed the lowest few at each charge in the main cell of 144 sites at Γ, and HSE06, which has no dispersion here, relaxed the lowest few of those, and each charge's shape at the next. r²SCAN+rVV10 also tried HSE06's lowest. rev-vdW-DF2 relaxed only r²SCAN+rVV10's lowest, or failing that HSE06's. Each of these three functionals has its own lattice, which is held. Forces were brought under 0.025 eV/Å. The charges from −2 to +2 were tried. The screened hybrid is a single point on HSE06's structure. It is r²SCAN with a share of exact exchange that follows the sheet's calculated screening, from 15% at short range to 100% at long range. Spin–orbit coupling is only in the values that name it, which are single points with any moment along the normal. Each listed charge's lowest state in the main cell was tested by our DFT code's search for lower electronic states. A charged cell is corrected to a lone defect by our own form of the dielectric-slab correction (after Komsa and others, Phys. Rev. X 4, 031044), with r²SCAN+rVV10's static polarisabilities and the far atoms' potentials.", "lab_check_and_known_error": "This kind missed its lab check for levels, sites and ionisation energies, and passed it for the type of doping. The levels were measured by tunnelling in Mo and W dichalcogenides on substrates, while these sheets are free, and are themselves uncertain by 0.1 to 0.35 eV. With spin–orbit shifts added, HSE06's one-electron levels missed 21 measured depths by 0.30 eV on average (14% of the gap, against a mark of 10%), mostly by being shallower, and ordered 87% of clearly different pairs rightly. Its charge transition levels missed 12 by 0.29 eV (15%), the screened hybrid's by 0.27 (14%), and both ordered only 55% rightly. HSE06 had the measured type of doping in 24 of 26 cases, and the site, shape or spin in 10 of 14, some of them measured on thicker crystals, and two hosts' ionisation energies missed by 3% on average. Before doubtful measurements were set aside those were 25 of 29, 10 of 15 and, for three hosts, 6%. No formation energy was checked against a measurement. In r²SCAN+rVV10, and mostly in Mo and W dichalcogenides, a cell about twice as large moved formation energies and levels by 0.02 eV on average (under 1% of the mean energy or gap), though a shallow carrier's can move by 0.2. In that functional VASP repeated 49 formation energies to 0.02 eV on average (0.7% of their mean size), and 99 levels to under 0.01 eV (0.3% of the gap). In 59 cases from across this kind, a search with three times the starts found an HSE06 state that was over 0.1 eV lower (4% of a typical gap) at 10 of 195 charges, by up to 0.85 eV, though at none in a Mo or W dichalcogenide.", "definitions": "A defect counts as named while its guests stay near their sites and no other atom leaves its own by most of a bond. Other defects of the same atoms, such as swaps, weren't searched in full. Charge transition levels are thermodynamic, between the lowest shapes and spins found at each charge, and include the weakly screened energy of charging a sheet in vacuum. Of the band gaps, only the screened hybrid's and G₀W₀'s have that energy too, so a level just beyond another method's edge (a negative depth) can be inside a free sheet's gap. The screened hybrid's depths can be a few tenths of an eV too large, as its gap is mostly wider than G₀W₀'s and lacks spin–orbit coupling. A substrate or a dielectric would narrow the gap, and make donors and acceptors shallower. A carrier spreads over the cell if its mean weight on the outer half of the atoms is over 60% of that on all. A charge that is only such a carrier isn't counted, and a method that doesn't hold a charge has no value for its levels. A defect that is positive at mid-gap acts as a donor, and one that is negative as an acceptor, while a neutral one may still be a deep trap. There two charges are given where a level lies within 0.1 eV, and a neutral defect's spread carrier counts as given up. The screening length is 2π times the in-plane polarisability. One-electron levels are Kohn–Sham eigenvalues above that method's valence band, aligned by the far atoms with no charge correction. They're among the ten bands on either side of the last filled one, less those that spread over the cell. Without spin or spin–orbit coupling each holds two electrons. HSE06's solid reservoirs have r²SCAN+rVV10's cells, which are scaled to its own minimum unless they hold layers, chains or molecules. In a limit that is rich in one of the host's elements, the monolayer sets the other's, and no further compound is considered. A method in which the monolayer is unstable against its elements has no such limits. Heights count from the bent sheet, and nearest atoms are in Å from the defect's middle, with z along the normal. Moments are Hirshfeld's. A small v is a vacancy.", "notes": ["v_Ga(+2) bends or strains the whole cell, so its energy depends on the cell's size.", "v_Ga(+1) bends or strains the whole cell, so its energy depends on the cell's size.", "v_Ga(-2) ended with another shape in rev-vdW-DF2 than it started with."], "host_values": {"lattice_constants_Å": {"HSE06": [3.598], "r²SCAN+rVV10": [3.577], "rev-vdW-DF2": [3.61]}, "bonds_in_HSE06_Å": {"Ga–S": [2.33], "Ga–Ga": [2.46]}, "band_gap_eV": {"HSE06": 3.24, "screened hybrid": 4.29, "r²SCAN+rVV10": 2.81, "rev-vdW-DF2": 2.43, "r²SCAN+rVV10 with spin–orbit coupling": 2.8, "G₀W₀ from r²SCAN, on HSE06's structure": 4.25}, "valence_band_from_the_vacuum_eV": {"HSE06": -6.78, "screened hybrid": -7.34, "r²SCAN+rVV10": -6.49, "rev-vdW-DF2": -6.45, "r²SCAN+rVV10 with spin–orbit coupling": -6.49}, "static_screening_length_in_r²SCAN+rVV10_Å": 32.8, "carriers_trapped_by_the_perfect_sheet": {"about": "In the same cells and methods, the sheet with no defect was searched for a pair of holes or of electrons that traps itself, from joined atoms and broken bonds, and in HSE06 for a single carrier, from a few distortions. A positive depth means that they are lower trapped than in the band, and a negative one that the state is metastable. No barrier to trapping was calculated, and none of this was checked against a measurement.", "states": [{"carriers": "two electrons", "structure_in_HSE06": "Of the host's atoms, these have drawn together: Ga–Ga from 4.36 to 2.71 Å. Of the host's atoms, these have drawn apart: Ga–S from 2.33 to 3.26 Å and Ga–S from 2.33 to 3.27 Å.", "transition": "(0/-2)", "below_the_conduction_band_eV": {"HSE06": -0.64, "screened hybrid": -0.13, "r²SCAN+rVV10": -0.77}}, {"carriers": "a hole", "structure_in_HSE06": "No bond is made or broken. The largest moment is 0.12 μB, on Ga.", "transition": "(+1/0)", "above_the_valence_band_eV": {"HSE06": -0.27, "screened hybrid": 0.25}}, {"carriers": "two holes", "structure_in_HSE06": "Of the host's atoms, these have drawn apart: Ga–Ga from 2.46 to 4.32 Å.", "transition": "(+2/0)", "above_the_valence_band_eV": {"HSE06": -0.43, "screened hybrid": 0.01, "r²SCAN+rVV10": -0.83}}]}, "formation_energy_eV_per_formula_unit": {"HSE06": -1.55, "r²SCAN+rVV10": -1.46, "rev-vdW-DF2": -1.28}}, "formation_energy_when_neutral_eV": {"from solid Ga (Cmce)": {"HSE06": 3.58, "r²SCAN+rVV10": 3.46, "rev-vdW-DF2": 3.11}, "Ga-rich": {"HSE06": 3.58, "r²SCAN+rVV10": 3.46, "rev-vdW-DF2": 3.11}, "S-rich": {"HSE06": 2.03, "r²SCAN+rVV10": 2.0, "rev-vdW-DF2": 1.83}}, "charge_with_the_Fermi_level_at_mid_gap": {"HSE06": "-1", "screened hybrid": "-1", "r²SCAN+rVV10": "-1", "rev-vdW-DF2": "-1"}, "charges_stable_within_the_gap": {"HSE06": [1, -1], "screened hybrid": [1, 0, -1, -2]}, "charge_transition_levels": [{"transition": "(+2/+1)", "from_the_vacuum_eV": {"HSE06": -7.45, "screened hybrid": -7.49, "r²SCAN+rVV10": -7.38, "rev-vdW-DF2": -7.37, "r²SCAN+rVV10 with spin–orbit coupling": -7.37}, "above_the_valence_band_eV": {"HSE06": -0.67, "screened hybrid": -0.15, "r²SCAN+rVV10": -0.88, "rev-vdW-DF2": -0.92, "r²SCAN+rVV10 with spin–orbit coupling": -0.88}, "below_the_conduction_band_eV": {"HSE06": 3.91, "screened hybrid": 4.44, "r²SCAN+rVV10": 3.69, "rev-vdW-DF2": 3.35, "r²SCAN+rVV10 with spin–orbit coupling": 3.68}, "notes_on_the_results": {"caution": ["In HSE06 and the screened hybrid the perfect sheet's own level for trapped holes is deeper than this one or within 0.2 eV of it, so in this step the defect holds them little better, if at all."]}}, {"transition": "(+1/0)", "from_the_vacuum_eV": {"HSE06": -5.73, "screened hybrid": -5.93, "r²SCAN+rVV10": -5.97, "rev-vdW-DF2": -6.06, "r²SCAN+rVV10 with spin–orbit coupling": -5.97}, "above_the_valence_band_eV": {"HSE06": 1.05, "screened hybrid": 1.41, "r²SCAN+rVV10": 0.53, "rev-vdW-DF2": 0.39, "r²SCAN+rVV10 with spin–orbit coupling": 0.52}, "below_the_conduction_band_eV": {"HSE06": 2.19, "screened hybrid": 2.88, "r²SCAN+rVV10": 2.28, "rev-vdW-DF2": 2.04, "r²SCAN+rVV10 with spin–orbit coupling": 2.28}, "notes_on_the_results": {"caution": ["In HSE06 the charge 0 is never the lowest (negative U)."]}}, {"transition": "(0/-1)", "from_the_vacuum_eV": {"HSE06": -5.86, "screened hybrid": -5.89, "r²SCAN+rVV10": -5.78, "rev-vdW-DF2": -5.76, "r²SCAN+rVV10 with spin–orbit coupling": -5.77}, "above_the_valence_band_eV": {"HSE06": 0.92, "screened hybrid": 1.45, "r²SCAN+rVV10": 0.72, "rev-vdW-DF2": 0.68, "r²SCAN+rVV10 with spin–orbit coupling": 0.72}, "below_the_conduction_band_eV": {"HSE06": 2.32, "screened hybrid": 2.84, "r²SCAN+rVV10": 2.09, "rev-vdW-DF2": 1.75, "r²SCAN+rVV10 with spin–orbit coupling": 2.09}, "notes_on_the_results": {"caution": ["In HSE06 the charge 0 is never the lowest (negative U)."]}}, {"transition": "(-1/-2)", "from_the_vacuum_eV": {"HSE06": -3.28, "screened hybrid": -3.42, "r²SCAN+rVV10": -3.33, "rev-vdW-DF2": -3.5, "r²SCAN+rVV10 with spin–orbit coupling": -3.33}, "above_the_valence_band_eV": {"HSE06": 3.49, "screened hybrid": 3.92, "r²SCAN+rVV10": 3.16, "rev-vdW-DF2": 2.94, "r²SCAN+rVV10 with spin–orbit coupling": 3.16}, "below_the_conduction_band_eV": {"HSE06": -0.25, "screened hybrid": 0.37, "r²SCAN+rVV10": -0.36, "rev-vdW-DF2": -0.51, "r²SCAN+rVV10 with spin–orbit coupling": -0.36}}, {"transition": "(+1/-1)", "from_the_vacuum_eV": {"HSE06": -5.79, "screened hybrid": -5.91, "r²SCAN+rVV10": -5.87, "rev-vdW-DF2": -5.91, "r²SCAN+rVV10 with spin–orbit coupling": -5.87}, "above_the_valence_band_eV": {"HSE06": 0.98, "screened hybrid": 1.43, "r²SCAN+rVV10": 0.62, "rev-vdW-DF2": 0.54, "r²SCAN+rVV10 with spin–orbit coupling": 0.62}, "below_the_conduction_band_eV": {"HSE06": 2.26, "screened hybrid": 2.86, "r²SCAN+rVV10": 2.18, "rev-vdW-DF2": 1.89, "r²SCAN+rVV10 with spin–orbit coupling": 2.18}}], "agreement_of_the_methods": "HSE06, r²SCAN+rVV10 and rev-vdW-DF2 agree on the sign of the formation energy from the elements, and span 0.47 eV, or 13% of the largest. HSE06, screened hybrid, r²SCAN+rVV10 and rev-vdW-DF2 agree on its charge at mid-gap. From the vacuum, the 4 functionals' (+2/+1) levels span 0.12 eV, or 4% of HSE06's gap. From the vacuum, the 4 functionals' (+1/0) levels span 0.33 eV, or 10% of HSE06's gap. From the vacuum, the 4 functionals' (0/-1) levels span 0.13 eV, or 4% of HSE06's gap. From the vacuum, the 4 functionals' (-1/-2) levels span 0.22 eV, or 7% of HSE06's gap. From the vacuum, the 4 functionals' (+1/-1) levels span 0.12 eV, or 4% of HSE06's gap.", "states": [{"charge": 2, "method": "HSE06", "net_spin_μB": 1, "structure": "One S lies 1.55 Å inwards and 0.63 Å sideways from a site of S, with 3 Ga at 2.20, 2.36 and 2.59 Å. One S lies 1.15 Å inwards and 0.59 Å sideways from a site of S, with 3 Ga at 2.36, 2.39 and 2.42 Å. A site of Ga is empty, and around it Ga–S is 4.36 Å, against 4.09 Å in the perfect sheet. Of the host's atoms, these have drawn apart: Ga–Ga from 2.46 to 3.49 Å. The sheet bends by 0.5 Å across the cell.", "largest_moments_μB": ["Ga 0.22", "Ga 0.15", "S 0.11", "S 0.10", "S 0.10", "S 0.09", "S 0.08"], "Bader_charges_e": ["S -0.95", "S -0.89"], "one_electron_levels_in_the_gap_eV": {"HSE06": ["2.74: up, empty, 66% on Ga, 34% on S", "2.89: up, empty, 56% on Ga, 44% on S", "3.05: up, empty, 56% on Ga, 44% on S", "0.97: down, empty, 56% on S, 44% on Ga", "2.74: down, empty, 66% on Ga, 34% on S", "2.89: down, empty, 56% on Ga, 44% on S", "3.06: down, empty, 56% on Ga, 44% on S"], "r²SCAN+rVV10 with spin–orbit coupling": ["0.26: empty", "2.22 (×2): empty", "2.43 (×2): empty", "2.55 (×2): empty"]}, "charge_correction_eV": 3.11, "nearest_atoms": ["S 2.13 -0.01 0.85", "S -1.48 -0.08 1.01", "Ga 3.67 0.85 2.17", "Ga 3.06 0.51 -1.26", "Ga -0.65 0.43 -1.15", "Ga -1.92 -2.41 0.72", "S -0.22 2.79 2.49", "Ga -3.76 0.72 0.80", "Ga 1.67 -2.56 0.85", "S 1.25 -0.40 -2.32", "S -3.67 -3.29 2.00", "S -5.43 -0.31 2.07", "S -0.19 -3.27 2.02", "S -3.82 2.69 2.08", "S 3.31 -3.40 2.23", "S -0.26 2.63 -1.76", "Ga -1.92 3.84 1.57", "Ga 1.50 -2.61 -1.58"], "next_states_found": [{"higher_by_eV": {"HSE06": 0.28}, "net_spin_μB": 1, "structure": "One S lies 1.26 Å inwards and 0.37 Å sideways from a site of S, with 3 Ga at 2.20, 2.37 and 2.54 Å. One S lies 0.98 Å inwards and 0.44 Å sideways from a site of S, with 3 Ga at 2.34 (×2) and 2.40 Å. A site of Ga is empty, and around it Ga–S is 3.74 and 4.40 Å, against 4.09 Å in the perfect sheet and S–S is 3.56 Å, against 3.60 Å in the perfect sheet. Of the host's atoms, these have drawn apart: Ga–Ga from 2.46 to 4.23 Å. The sheet bends by 0.5 Å across the cell."}]}, {"charge": 1, "method": "HSE06", "net_spin_μB": 0, "structure": "One S lies 1.55 Å inwards and 0.62 Å sideways from a site of S, with 3 Ga at 2.19, 2.37 and 2.57 Å. One S lies 1.17 Å inwards and 0.62 Å sideways from a site of S, with 3 Ga at 2.38 (×2) and 2.45 Å. A site of Ga is empty, and around it Ga–S is 4.44 Å, against 4.09 Å in the perfect sheet. Of the host's atoms, these have drawn apart: Ga–Ga from 2.46 to 3.49 Å. The sheet bends by 0.5 Å across the cell.", "Bader_charges_e": ["S -0.94", "S -0.89"], "one_electron_levels_in_the_gap_eV": {"HSE06": ["0.21: filled, 71% on S, 29% on Ga", "2.76: empty, 66% on Ga, 34% on S", "2.93: empty, 56% on Ga, 44% on S"], "r²SCAN+rVV10 with spin–orbit coupling": ["0.28 (×2): filled", "2.24 (×2): empty", "2.47 (×2): empty", "2.60 (×2): empty", "2.72 (×2): empty"]}, "charge_correction_eV": 0.79, "nearest_atoms": ["S 2.12 -0.02 0.83", "S -1.47 -0.05 1.00", "Ga 3.65 0.85 2.14", "Ga 3.05 0.51 -1.29", "Ga -0.65 0.48 -1.18", "Ga -1.92 -2.37 0.72", "Ga -3.76 0.80 0.85", "S -0.29 2.84 2.57", "Ga 1.67 -2.55 0.84", "S 1.25 -0.41 -2.35", "S -3.67 -3.28 2.00", "S -5.43 -0.32 2.07", "S -0.19 -3.26 2.02", "S -3.82 2.68 2.22", "S 3.31 -3.40 2.22", "Ga 1.42 3.86 1.61", "Ga -1.95 3.83 1.42", "Ga 1.49 -2.60 -1.59"], "next_states_found": [{"higher_by_eV": {"HSE06": 0.33}, "net_spin_μB": 0, "structure": "One S lies 1.31 Å inwards and 0.37 Å sideways from a site of S, with 3 Ga at 2.19, 2.38 and 2.58 Å. One S lies 0.98 Å inwards and 0.46 Å sideways from a site of S, with 3 Ga at 2.34 (×2) and 2.40 Å. A site of Ga is empty, and around it Ga–S is 3.98 and 4.36 Å, against 4.09 Å in the perfect sheet and S–S is 3.57 Å, against 3.60 Å in the perfect sheet. Of the host's atoms, these have drawn apart: Ga–Ga from 2.46 to 4.15 Å. The sheet bends by 0.4 Å across the cell."}, {"higher_by_eV": {"HSE06": 0.49}, "net_spin_μB": 0, "structure": "One Ga lies 1.04 Å inwards and 0.43 Å sideways from a site of Ga, with 5 S at 2.40 (×2), 2.48, 2.59 and 2.66 Å. One S lies 1.77 Å inwards and 0.50 Å sideways from a site of S, with 3 Ga at 2.21 and 2.58 (×2) Å. From it, that site's other neighbours are 1 Ga at 2.76 Å. A site of Ga is empty, and around it S–S is 3.14, 3.50 and 3.80 Å, against 3.60 Å in the perfect sheet. Of the host's atoms, these have drawn apart: Ga–Ga from 2.46 to 3.67 Å. The sheet bends by 0.3 Å across the cell."}]}, {"charge": 0, "method": "HSE06", "net_spin_μB": 1, "structure": "One S lies 1.07 Å inwards and 0.52 Å sideways from a site of S, with 3 Ga at 2.39 Å. A site of Ga is empty, and around it Ga–S is 3.83 and 4.10 Å, against 4.09 Å in the perfect sheet and S–S is 3.70 Å, against 3.60 Å in the perfect sheet. Those two sites are 2.34 Å apart. The sheet bends by 0.3 Å across the cell.", "largest_moments_μB": ["Ga 0.20", "S 0.19", "Ga 0.14", "S 0.09", "S 0.09", "S 0.07", "S 0.06"], "Bader_charges_e": ["S -0.87"], "one_electron_levels_in_the_gap_eV": {"HSE06": ["0.10 (×2): up, filled, 64% on S, 36% on Ga", "0.28: up, filled, 71% on S, 29% on Ga", "0.11: down, filled, 65% on S, 35% on Ga", "0.29: down, filled, 71% on S, 29% on Ga", "1.03: down, empty, 57% on S, 43% on Ga"], "r²SCAN+rVV10 with spin–orbit coupling": ["0.03: filled", "0.08 (×2): filled", "0.11 (×2): filled", "0.26: filled", "0.30: empty", "2.77 (×2): empty"]}, "nearest_atoms": ["S -0.31 -0.17 1.21", "Ga 0.66 0.41 -0.89", "S 2.81 -0.46 2.15", "Ga -0.66 -2.51 0.91", "Ga -2.52 0.69 0.93", "S 1.00 2.74 2.46", "S -2.46 -3.43 2.11", "S -4.21 -0.42 2.12", "S 0.99 -3.52 2.22", "S -2.57 2.61 2.25", "Ga 2.73 3.75 1.52", "Ga -0.70 3.75 1.40", "S 2.64 -0.44 -1.84", "S 0.97 2.51 -1.84"], "next_states_found": [{"higher_by_eV": {"HSE06": 0.12}, "net_spin_μB": 1, "structure": "One S lies 1.08 Å inwards and 0.52 Å sideways from a site of S, with 3 Ga at 2.39 Å. A site of Ga is empty, and around it Ga–S is 4.00 Å, against 4.09 Å in the perfect sheet and S–S is 3.64 Å, against 3.60 Å in the perfect sheet. Those two sites are 2.34 Å apart. The sheet bends by 0.3 Å across the cell."}, {"higher_by_eV": {"HSE06": 0.17}, "net_spin_μB": 1, "structure": "A site of Ga is empty, and around it Ga–S is 2.56 (×2) and 3.65 Å, against 4.09 Å in the perfect sheet and S–S is 3.08, 3.42 and 3.47 Å, against 3.60 Å in the perfect sheet. Of the host's atoms, these have drawn together: Ga–S from 4.09 to 2.56 Å (×2). The sheet bends by 0.2 Å across the cell."}]}, {"charge": -1, "method": "HSE06", "net_spin_μB": 0, "structure": "One S lies 1.09 Å inwards and 0.56 Å sideways from a site of S, with 3 Ga at 2.39 (×2) and 2.41 Å. A site of Ga is empty, and around it Ga–S is 4.11 Å, against 4.09 Å in the perfect sheet and S–S is 3.75 Å, against 3.60 Å in the perfect sheet. Those two sites are 2.34 Å apart. The sheet bends by 0.3 Å across the cell.", "Bader_charges_e": ["S -0.87"], "one_electron_levels_in_the_gap_eV": {"HSE06": ["0.10: filled, 72% on S, 28% on Ga", "0.16: filled, 65% on S, 35% on Ga", "0.35 (×2): filled, 72% on S, 29% on Ga"], "r²SCAN+rVV10 with spin–orbit coupling": ["0.17 (×4): filled", "0.38 (×2): filled", "0.43 (×2): filled"]}, "charge_correction_eV": 0.78, "nearest_atoms": ["S -0.28 -0.16 1.20", "Ga 0.70 0.40 -0.93", "Ga -0.65 -2.50 0.92", "Ga -2.49 0.69 0.92", "S 2.87 -0.50 2.43", "S 1.00 2.74 2.43", "S -2.47 -3.43 2.11", "S -4.20 -0.42 2.11", "S 0.97 -3.52 2.24", "S -2.56 2.61 2.24", "Ga 2.78 3.70 1.50", "Ga 4.60 0.55 1.50", "Ga -0.69 3.74 1.38", "Ga 2.90 -2.47 1.38"], "next_states_found": [{"higher_by_eV": {"HSE06": 0.21}, "net_spin_μB": 0, "structure": "A site of Ga is empty, and around it Ga–S is 2.59 (×2) and 3.74 Å, against 4.09 Å in the perfect sheet and S–S is 3.07 and 3.50 (×2) Å, against 3.60 Å in the perfect sheet. Of the host's atoms, these have drawn together: Ga–S from 4.09 to 2.59 Å (×2). The sheet bends by 0.2 Å across the cell."}, {"higher_by_eV": {"HSE06": 0.31}, "net_spin_μB": 0, "structure": "A site of Ga is empty, and around it Ga–S is 4.62 (×2) and 4.64 Å, against 4.09 Å in the perfect sheet and S–S is 3.51 Å, against 3.60 Å in the perfect sheet."}]}, {"charge": -2, "method": "HSE06", "net_spin_μB": 1, "structure": "A site of Ga is empty, and around it Ga–S is 4.08 Å, against 4.09 Å in the perfect sheet and S–S is 3.61 Å, against 3.60 Å in the perfect sheet.", "largest_moments_μB": ["Ga 0.49", "S 0.12", "S 0.12", "S 0.12"], "one_electron_levels_in_the_gap_eV": {"HSE06": ["0.20 (×3): up, filled, 67% on S, 33% on Ga", "0.46 (×2): up, filled, 78% on S, 22% on Ga", "1.26: up, filled, 53% on S, 47% on Ga", "0.20 (×2): down, filled, 70% on S, 30% on Ga", "0.29: down, filled, 64% on S, 36% on Ga", "0.49 (×2): down, filled, 79% on S, 21% on Ga", "2.91: down, empty, 54% on Ga, 46% on S"], "r²SCAN+rVV10 with spin–orbit coupling": ["0.06 (×4): filled", "0.20: filled", "0.26 (×4): filled", "0.30: filled", "0.56 (×2): filled", "0.60 (×2): filled", "1.24: filled", "2.37: empty"]}, "charge_correction_eV": 3.15, "nearest_atoms": ["S 0.00 2.08 -2.35", "S 1.81 -1.04 -2.36", "S -1.81 -1.04 -2.36", "Ga 0.00 0.00 1.14", "Ga 1.80 -3.01 -1.33", "Ga -1.80 -3.01 -1.33", "Ga 3.51 -0.05 -1.33", "Ga -3.51 -0.05 -1.33", "Ga -1.71 3.07 -1.33", "Ga 1.71 3.07 -1.33"]}], "lowest_neutral_shapes_of_the_search": [{"method": "r²SCAN+rVV10, roughly, in the small cell", "above_the_lowest_eV": 0.0, "net_spin_μB": 1, "structure": "One S lies 1.05 Å inwards and 0.55 Å sideways from a site of S, with 3 Ga at 2.38 Å. A site of Ga is empty, and around it Ga–S is 3.87 and 3.97 Å, against 4.07 Å in the perfect sheet and S–S is 3.61 Å, against 3.58 Å in the perfect sheet. Those two sites are 2.33 Å apart. The sheet bends by 0.1 Å across the cell."}, {"method": "r²SCAN+rVV10, roughly, in the small cell", "above_the_lowest_eV": 0.08, "net_spin_μB": 1, "structure": "A site of Ga is empty, and around it Ga–S is 2.58 (×2) and 3.60 Å, against 4.07 Å in the perfect sheet and S–S is 3.08, 3.39 and 3.42 Å, against 3.58 Å in the perfect sheet. Of the host's atoms, these have drawn together: Ga–S from 4.07 to 2.57 Å and Ga–S from 4.07 to 2.58 Å."}, {"method": "r²SCAN+rVV10, roughly, in the small cell", "above_the_lowest_eV": 0.15, "net_spin_μB": 1, "structure": "One Ga lies 1.22 Å inwards and 0.06 Å sideways from a site of Ga, with 6 S at 2.59 (×4) and 2.63 (×2) Å. A site of Ga is empty, and around it S–S is 3.19, 3.21 and 3.24 Å, against 3.58 Å in the perfect sheet. Those two sites are 2.44 Å apart, one above the other."}, {"method": "r²SCAN+rVV10, roughly, in the small cell", "above_the_lowest_eV": 0.45, "net_spin_μB": 1, "structure": "A site of Ga is empty, and around it Ga–S is 4.41 Å, against 4.07 Å in the perfect sheet and S–S is 3.35 (×2) and 3.37 Å, against 3.58 Å in the perfect sheet."}], "run_times": ["r²SCAN+rVV10 single point in our DFT code (48 atoms): 14 s on 4 vCPUs (AMD EPYC).", "r²SCAN+rVV10 rough relaxations of the search, up to eight in turn, in our DFT code, 18 runs (47 atoms): 52 to 1,140 s each on 4 vCPUs (AMD EPYC, Intel Xeon).", "relaxations with a learned potential, and not DFT (47 atoms): 11 s on one shared H100.", "relaxations with the learned potential PET-MAD, and not DFT (47 atoms): 76 s on 16 vCPUs (Intel Xeon).", "r²SCAN+rVV10 single point in our DFT code, 7 runs (143 to 144 atoms): 38 to 116 s each on 16 vCPUs (AMD EPYC).", "r²SCAN+rVV10 relaxation in our DFT code, 15 runs (143 atoms): 90 to 267 s each on 16 vCPUs (AMD EPYC).", "HSE06 single point in our DFT code (144 atoms): 14 s on one H200.", "HSE06 relaxation in our DFT code, 15 runs (143 atoms): 12 to 26 s each on one H200.", "HSE06 relaxation in our DFT code, 3 runs (143 atoms): 322 to 2,094 s each on 16 vCPUs (AMD EPYC, AMD EPYC 9755, Intel Xeon).", "HSE06 relaxation in our DFT code (143 atoms): 23 s on one H100.", "HSE06 search for a lower electronic state in our DFT code, 3 runs (143 atoms): 28 to 35 s each on one H200.", "r²SCAN+rVV10 search for a lower electronic state in our DFT code, 5 runs (143 atoms): 133 to 498 s each on 16 vCPUs (AMD EPYC, Intel Xeon).", "screened hybrid single point in our DFT code (144 atoms): 35 s on one H200.", "screened hybrid single point with a search for a lower electronic state in our DFT code, 4 runs (143 atoms): 43 to 104 s each on one H200.", "rev-vdW-DF2 single point in our DFT code (144 atoms): 43 s on 16 vCPUs (AMD EPYC).", "rev-vdW-DF2 relaxation with a search for a lower electronic state in our DFT code, 5 runs (143 atoms): 71 to 473 s each on 16 vCPUs (AMD EPYC, Intel Xeon).", "r²SCAN+rVV10 spin–orbit single point in our DFT code (144 atoms): 12 s on one H200.", "r²SCAN+rVV10 spin–orbit single point with a search for a lower electronic state in our DFT code, 2 runs (143 atoms): 34 s each on one H100.", "r²SCAN+rVV10 spin–orbit single point with a search for a lower electronic state in our DFT code, 3 runs (143 atoms): 12 to 31 s each on one H200.", "HSE06 search for a lower electronic state in our DFT code (143 atoms): 37 s on one H100.", "HSE06 search for a lower electronic state in our DFT code (143 atoms): 904 s on 32 vCPUs (Intel Xeon).", "screened hybrid single point with a search for a lower electronic state in our DFT code (143 atoms): 2,096 s on 32 vCPUs (AMD EPYC)."]}